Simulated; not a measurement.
{"formula": "YCu4P2", "space_group": "P4_2/mnm", "property": "plasma frequency and Fermi velocity", "method": {"name": "r²SCAN", "program": "The DFT code and BoltzTraP2 26.3.1", "known_error": "In our tests on 28 metals, its plasma frequencies missed the measured ones by 13% in the median and were mostly too high, most of all in the magnets Fe and FeSn, at 1.7 and 2.6 times the measured."}, "notes": ["BoltzTraP2 interpolated the bands from 270 irreducible k-points. The sums over the Fermi surface are at 300 K, without spin–orbit coupling. The plasma frequency is Drude's, unscreened. All electrons are taken to have one mean free path λ, which isn't calculated. Correlations that make electrons heavier are left out."], "values": {"plasma_frequency_eV": 4.19, "rms_fermi_velocity_1e5_m_per_s": 6.26, "resistivity_times_mean_free_path_1e-16_ohm_m2": 19.1, "lowest_plasma_frequency_eV": 4.06, "highest_plasma_frequency_eV": 4.26, "resistivity_times_mean_free_path_along_best_axis_1e-16_ohm_m2": 18.3, "resistivity_times_mean_free_path_along_worst_axis_1e-16_ohm_m2": 20.8}, "structure": {"cell": {"a": 7.209, "c": 3.779}, "sites": [["Y", "2a", 0, 0, 0], ["Cu", "8i", 0.164, 0.5839, 0], ["P", "4f", 0.2869, 0.2869, 0]], "relaxed_in": "r²SCAN", "starting_structure": "a calculated one from the Alexandria database"}, "ground_state": {"method": "r²SCAN", "program": "dft", "energy_above_hull_meV_per_atom": 0, "magnetic_order": "none"}, "notes_on_the_results": {"notes": ["The plasma frequency is 4.26 eV in the ab plane and 4.06 along c, with a root mean square of 4.19. On their own k-mesh, these sums have 0.24 states per eV and atom at the Fermi level.", "The resistivity times λ is 18.3 × 10⁻¹⁶ Ω m² in the ab plane and 20.8 along c, with a harmonic mean of 19.1."]}, "run_times": {"this_property": ["r²SCAN single point with band energies (14 atoms, 216 k-points, bands at 54 k-points): 22 s on 4 vCPUs (AMD EPYC).", "r²SCAN single point with band energies, 4 runs (14 atoms, 216 k-points): from 12 s (bands at 120 k-points) to 33 s (bands at 320 k-points) on 16 vCPUs, summing to 90 s.", "BoltzTraP2, band interpolation and Boltzmann transport, 3 runs (14 atoms, 6 bands): from 6 s (120 irreducible k-points) to 11 s (270 irreducible k-points) on 4 vCPUs, summing to 25 s.", "Together these used 27 vCPU-minutes."]}}